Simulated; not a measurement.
{"formula": "Na4Ce3NpS8", "space_group": "R-3m", "property": "effective masses", "method": {"name": "r²SCAN without spin–orbit coupling or phonons, as the bare bands' conductivity masses, averaged over each edge's carriers at 300 K", "program": "The DFT code and BoltzTraP2 26.3.1"}, "notes": ["A carrier's mass is the harmonic mean over directions.", "The distance to the next band is the least at one k-point, among the states within 0.1 eV of the edge.", "A density-of-states mass is that of one band with both spins which would hold as many carriers.", "Spin–orbit coupling splits a degenerate valence top, and can make the holes' density-of-states mass lighter.", "The moments are held in their order, which a real crystal may have lost at 300 K. Another order, even of nearly the same energy, can halve or double a heavy mass.", "Values are capped at 50 mₑ. A heavier mass is only rough, and the interpolation's noise can make it far too light.", "The calculated cell is nearly 4 copies of a smaller one. That folds the bands, so the next band can be the same one, brought from another wavevector.", "In reality an actinide's 5f bands are much changed by spin–orbit coupling and by correlation, which are left out, so the figures for any edge that is made of them are only a rough guide.", "The remaining notes are on the crystal's structure and ground state.", "r²SCAN leaves the 4f electron of trivalent Ce at the Fermi level, which can make an insulator a metal. A partly filled 4f shell has several states in r²SCAN, and a calculation can end in one that is up to 0.1 eV per atom above the lowest.", "A partly filled 5f shell has several states in r²SCAN, and a calculation can end in one that is up to 0.1 eV per atom above the lowest, with another gap and another ranking of the magnetic orders.", "The ground state's moments on neptunium are the spins alone, without the orbital moments that spin–orbit coupling brings. The real moments on neptunium, and their order, may be quite different, or they may vanish.", "r²SCAN puts the filled 5f levels of neptunium too high and the empty ones too low, so the real gap may be much wider than r²SCAN's.", "The ground state's two gaps alone don't show whether spin–orbit coupling has inverted the bands.", "With spin–orbit coupling a gap in r²SCAN is usually too narrow, unless the bands are inverted, so it needn't be nearer the real one than the gap without.", "r²SCAN can choose the wrong magnetic order, or give one to a crystal that really has none."], "caution": "Some of these results are doubtful; see the notes after them.", "structure": {"cell": {"a": 8.308, "c": 19.836}, "sites": [["Na", "3a", 0, 0, 0], ["Na", "9e", 0.5, 0, 0], ["Ce", "9d", 0.5, 0, 0.5], ["Np", "3b", 0, 0, 0.5], ["S", "6c", 0, 0, 0.2453], ["S", "18h", 0.165, 0.835, 0.5778]], "relaxed_in": "r²SCAN", "starting_structure": "a calculated one from the Alexandria database"}, "values": {"electron_mass_mₑ": 1.2, "electron_masses_by_direction_mₑ": {"in the ab plane": 1.2, "along c": 1.1}, "electron_density_of_states_mass_mₑ": 0.65, "effective_density_of_conduction_states_at_300_K_per_cm3": 1.3e+19, "distance_to_the_next_conduction_band_of_its_spin_eV": 0.02, "distance_to_the_conduction_bottom_of_the_other_spin_eV": 0.31, "hole_mass_mₑ": "over 50", "hole_masses_by_direction_mₑ": {"in the ab plane": "over 50", "along c": "over 50"}, "hole_density_of_states_mass_mₑ": 23, "effective_density_of_valence_states_at_300_K_per_cm3": 2.8e+21, "distance_to_the_next_valence_band_of_its_spin_eV": 0.0, "distance_to_the_valence_top_of_the_other_spin_eV": 2.15}, "ground_state": {"method": "r²SCAN", "program": "dft", "energy_above_hull_meV_per_atom": 0, "magnetic_order": "ferromagnetic", "kind_of_order_is_decided_in_this_method": false}, "notes_on_the_results": {"notes": ["Spin–orbit coupling, which is left out, takes much of r²SCAN's gap, so the real masses may be far from these, and even several times lighter.", "Holes: 82 mₑ in the ab plane and 630 along c, with a harmonic mean of 120. Their density-of-states mass, that of one band with both spins which would hold as many carriers as all their valleys do, is 23.2 mₑ. Two bands of one spin meet at the edge, to within 5 meV. The other spin's edge lies about 2.15 eV lower.", "The gap of these bands, 0.70 eV, is well under HSE06's, 1.94, so their edges may be other states than the real ones, or have other shapes.", "The conduction band may be cerium's 4f, which r²SCAN misplaces.", "The remaining notes are on the crystal's structure and ground state.", "The magnetic order is undecided, since the lowest states are too close to rank with confidence.", "The gap depends on the order: in r²SCAN and on the same k-points, another state, with opposed spins and no net moment, has a gap that is 0.11 eV wider."], "on_the_method": {"known_error": "We have no test on magnets or on bands as narrow as its holes', whose masses depend strongly on the functional, and whose real carriers often hop as small polarons."}}, "run_times": {"this_property": ["r²SCAN single point with band energies, 5 runs (16 atoms, 98 k-points, spin-polarised): from 65 s (bands at 50 k-points) to 2.9 min (bands at 320 k-points) on 16 vCPUs (Intel Xeon), summing to 10 min.", "BoltzTraP2, band interpolation and Boltzmann transport (16 atoms, 17 bands, 96 irreducible k-points): 5 s on 4 vCPUs (Intel Xeon).", "Together these used 2.7 vCPU-hours."]}}